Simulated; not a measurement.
{"formula": "SrMg9Cu3", "space_group": "C2/m", "property": "optical response and colour of a metal", "method": {"name": "r²SCAN", "program": "dft", "known_error": "In our tests on 21 metals, its reflectance near 633 nm missed the measured one by 4 percentage points in the median, but by 19 to 28 in copper, TiN and AuAl₂, and in an earlier test by 38 in VN."}, "notes": ["The spectrum is that of independent particles, without local fields or spin–orbit coupling. The free electrons' damping isn't calculated, but taken as 0.1 eV. The transitions between bands are smeared by 0.1 eV, and their lifetimes, which would smooth peaks and dips, are left out.", "A reflectance is a flat surface's at normal incidence, and the colour is that of its mirror reflection in daylight. They and ε are means over polarisations. The film is free-standing and has that mean ε, and the sunlight is AM1.5G. The sphere is far smaller than the wavelength, and a value for a range is a mean over photon energy.", "r²SCAN puts the filled d bands of Cu too high, so any transitions from them begin too low, in a true metal by some tenths of an eV.", "The lowest plasmon is taken as the first energy at which ε₁ rises through zero with an ε₂ under 2, or under 5 if that zero is sharp. The strongest peak of energy loss can lie far higher. Over 8 eV ε₁ often grazes zero, so the plasmon can be many eV wide, and another zero could have counted. Its energy hasn't been tested against measurement."], "structure": {"cell": {"a": 5.486, "b": 14.381, "c": 7.172, "beta": 108.16}, "sites": [["Sr", "2a", 0, 0, 0], ["Mg", "2c", 0, 0, 0.5], ["Mg", "8j", 0.0859, 0.3864, 0.22], ["Mg", "8j", 0.1426, 0.1827, 0.3314], ["Cu", "2d", 0, 0.5, 0.5], ["Cu", "4e", 0.25, 0.25, 0]], "relaxed_in": "r²SCAN", "starting_structure": "a calculated one from the Alexandria database"}, "values": {"unscreened_plasma_energy_of_free_electrons_eV": 4.88, "least_unscreened_plasma_energy_over_polarisations_eV": 4.47, "polarisation_of_plasmon_and_onset": "in the direction in which the crystal conducts best", "lowest_plasmon_eV": 10.9, "interband_onset_eV": null, "reflectance_percent": {"450 nm": 74, "550 nm": 78, "633 nm": 78, "650 nm": 78}, "permittivity_at_633_nm": {"ε1": -19, "ε2": 14}, "interband_ε2": {"0.5 eV": 136, "0.75 eV": 74, "1 eV": 44, "1.25 eV": 27, "1.5 eV": 21, "2 eV": 13, "3 eV": 6.1, "5 eV": 1.8}, "plasmonic_quality_−ε1/ε2_at_633_nm": 1.4, "colour_CIELAB": {"L*": 91, "a*": -1, "b*": 3, "C*": 3}, "sunlight_absorbed_by_an_opaque_piece_percent": 20, "daylight_through_a_10_nm_film_percent": 28, "width_of_hyperbolic_range_eV": 0.0, "absorption_of_a_small_sphere_in_water_um2_per_um3": {"400 to 700 nm": 15, "700 to 1350 nm": 2.6}, "mean_interband_ε2_from_800_to_2500_nm": 53}, "ground_state": {"method": "r²SCAN", "program": "dft", "energy_above_hull_meV_per_atom": 58, "magnetic_order": "none"}, "notes_on_the_results": {"notes": ["The free electrons' plasma energy is 4.88 eV (5.2 at 30° from a, 4.9 at 12° from c and 4.5 along b). The plasmon is given for light polarised in the direction in which the crystal conducts best. With the transitions between bands, the lowest plasmon lies at 10.90 eV, where that polarisation's ε₁ rises through zero and ε₂, with the free electrons' part, is 0.36.", "For light polarised in the direction in which the crystal conducts best, the ε₂ of the transitions between bands is already over 1 at 0.3 eV, the lowest energy that is looked at, so no onset is given. A clear window, in which it stays under 1 just above the plasmon, is looked for only where the plasmon lies under 5 eV.", "At 633 nm, depending on the polarisation, the reflectance runs from 76 to 84%, a contrast of 8 points.", "The absorption of a small sphere of it in water has no strong, clear peak between 0.5 and 5 eV, but rises to 288 μm² per μm³ by 5 eV. The sphere's plasmon needs ε₁ near −3.5 and a small ε₂."]}, "run_times": {"this_property": ["r²SCAN single point with independent-particle optics (13 atoms, 240 k-points, 163 bands, k·p interpolation between the k-points): 72 s on 16 vCPUs (AMD EPYC)."]}}